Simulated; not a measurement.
{"formula": "Cu2AuSi", "space_group": "Pnma", "property": "Bader charges", "method": {"name": "r²SCAN, with Bader's analysis of the density", "program": "our DFT code", "known_error": "In our tests on over 100 crystals, our DFT code's and VASP's mean charges of an element differed by 0.01 e in the median, and by about 0.3 e at most, in perchlorates, where our DFT code's match a calculation with all the electrons."}, "notes": ["A Bader charge is not an oxidation state: in a salt it's usually smaller, and in an alloy it also counts how the atoms share the space.", "Our own script averages the atoms' charges, and gives any maximum of the density on a bond between two like atoms of a non-metal or metalloid to those atoms.", "Electrons between the atoms, as in an electride, count as an atom's unless the density has a maximum there.", "The values leave out spin–orbit coupling."], "values": {"mean_charges_e": {"Cu": 0.13, "Au": -0.64, "Si": 0.38}, "mean_basin_volumes_Å3": {"Cu": 12.0, "Au": 20.3, "Si": 12.0}}, "structure": {"cell": {"a": 7.013, "b": 7.152, "c": 4.486}, "sites": [["Cu", "8d", 0.1631, 0.0654, 0.089], ["Au", "4c", 0.0133, 0.25, 0.5841], ["Si", "4c", 0.3599, 0.25, 0.422]], "relaxed_in": "r²SCAN", "starting_structure": "a calculated one from the Alexandria database"}, "ground_state": {"method": "r²SCAN", "program": "our DFT code", "energy_above_hull_meV_per_atom": 57, "magnetic_order": "none"}, "run_times": {"this_property": ["Our DFT code, r²SCAN single point with Bader charges (16 atoms, 400 k-points): 15 s on 16 vCPUs (AMD EPYC)."]}}